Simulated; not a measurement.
{"reaction": "SiH3(hmds) → SiH3 + hmds", "what": "Loss of hmds from (bis(trimethylsilyl)amino)silane as a radical, in the gas", "ligands": {"hmds": "bis(trimethylsilyl)amido"}, "about": "Each species is calculated as one uncharged molecule in vacuum, in its lowest form found, whatever its form in a real solid, liquid or vapour. Molecules are chosen to fill series, and some have never been made.", "series": ["Loss of hmds from MH3(hmds) as a radical, in the gas", "Loss of X from SiH3X as a radical, in the gas", "Loss of hmds from Si(hmds)Z3 as a radical, in the gas"], "method": {"program": "The DFT code, in Gaussian basis sets, with all electrons and scalar relativity (X2C).", "structures": "Shapes, conformers and spins were searched with the learned potential OrbMol-v2. The lowest few of each spin were then relaxed in PBE0-D3(BJ), which also gave the harmonic vibrations. That used x2c-TZVPPall on C and H, and the energies' basis on other atoms.", "energies": "Single points on those structures, each with a search for lower electronic states, in x2c-TZVPPall (quadruple zeta from K on) with added diffuse functions, and with no counterpoise correction. Open shells are unrestricted, and so is a singlet where that lowers it. Each species has the spin that is lowest in ωB97M-V, which is the main method. ωB97M(2) is a double hybrid.", "CCSD(T)": "On restricted Hartree–Fock orbitals, in x2c-TZVPPall, plus MP2's change on going to x2c-QZVPPall with added diffuse functions. Hf to Hg instead have cc-pwCVTZ-PP and cc-pwCVQZ-PP, with core potentials. The valence is correlated, with any shells just under it, and the rest is frozen. It isn't extrapolated to a complete basis.", "thermal_terms": "An ideal gas at 1 bar, of rigid rotors with PBE0-D3(BJ)'s unscaled harmonic vibrations. The entropy of modes under about 100 cm⁻¹ is damped by Grimme's formula. Only one conformer counts, so entropies and free energies of floppy molecules are rough. All the methods share these terms, and the spin–orbit shift.", "charges_and_bond_orders": "Intrinsic charges and spin populations come from the DFT code's own form of intrinsic atomic orbitals, and bond orders are Wiberg–Mayer indices in similar orbitals.", "spin_orbit_coupling": "Only degenerate radicals' first-order lowering is counted, from their PBE0 orbitals, or for a free atom from the DFT code's built-in PBE atom."}, "check_against_measurements": "This reaction counts as unchecked, as the check had too few cases like it. On 36 measured main-group bond enthalpies (nearly all to H, halogens or alkyls, and none of them to Ga or In), ωB97M-V is off by a mean of 10 kJ/mol (3.1%), and passes the marks that were set beforehand.", "check_of_the_search": "Of 139 random reactions that were searched again, with 2.5 times the effort and other random starts, 0 of 263 species and 2 of 32 saddles came out over 4 kJ/mol lower. The largest fall in a barrier was 41 kJ/mol (13%). The reaction enthalpies moved by a mean of 0.1 kJ/mol (0.04%). That leaves out 1 whose repeat hadn't ended.", "products_less_reactants": {"enthalpy_at_298_K_kJ_per_mol": {"ωB97M-V": 454.3, "PBE0-D3(BJ)": 430.7, "r²SCAN-D4": 413.1, "ωB97M(2)": 455.3, "CCSD(T)": 450.7}, "agreement": "The 5 values agree on its sign. They span 42 kJ/mol, or 9% of ωB97M-V's.", "its_parts_kJ_per_mol": {"ωB97M-V electronic energy": 469.6, "spin–orbit shift": 0.0, "PBE0-D3(BJ) zero-point energy": -21.2, "heating to 298 K": 5.8}, "PBE0-D3(BJ)_entropy_at_298_K_J_per_mol_K": 189, "ωB97M-V_Gibbs_energy_at_1_bar_kJ_per_mol": {"298 K": 398, "500 K": 360, "700 K": 322}, "D3(BJ)_dispersion's_part_of_PBE0's_value_kJ_per_mol": 21.4}, "the_broken_bond_in_PBE0-D3(BJ)": {"ligand": "hmds", "distances_Å": {"Si–N": 1.73}, "bond_order": 0.88, "relaxed_force_constant_N_per_m": 393, "ligand's_intrinsic_charge_e": -0.34, "ligand's_Bader_charge_e": -0.77, "electronic_energy_to_part_the_unrelaxed_fragments_kJ_per_mol": 458, "their_relaxation_afterwards_kJ_per_mol": {"the rest": -3, "the ligand": -11}}, "ceilings_on_the_rate": {"method": "A rough ceiling, as no path was searched: the equilibrium constant, times the rate at which the two products would rejoin if every collision of hard spheres 5 Å across did so, and at most kT/h. A barrier to rejoining, a change of spin or the need to line up makes the real rate lower, perhaps by powers of ten. It's the forward rate alone, in the high-pressure limit, so a small molecule at a reactor's pressure can be far slower, and a surface far faster. The rates aren't checked against measurements, and an error of 10 kJ/mol changes one 8-fold at 300 °C. The methods share their entropies, whose error can be tenfold too, and isn't in the spread.", "200 °C": {"log10_of_the_rate_per_s": {"ωB97M-V": -30.4, "PBE0-D3(BJ)": -27.8, "r²SCAN-D4": -25.8, "ωB97M(2)": -30.5, "CCSD(T)": -30.0}, "spread_across_methods_in_powers_of_ten": 4.7, "in_ωB97M-V": {"set_by": "the products' parting", "ΔH_kJ_per_mol": 454, "log10_of_the_prefactor_of_exp(−ΔH/RT)_per_s": 19.8}}, "300 °C": {"log10_of_the_rate_per_s": {"ωB97M-V": -21.7, "PBE0-D3(BJ)": -19.5, "r²SCAN-D4": -17.9, "ωB97M(2)": -21.8, "CCSD(T)": -21.4}, "spread_across_methods_in_powers_of_ten": 3.9, "in_ωB97M-V": {"set_by": "the products' parting", "ΔH_kJ_per_mol": 454, "log10_of_the_prefactor_of_exp(−ΔH/RT)_per_s": 19.7}}, "400 °C": {"log10_of_the_rate_per_s": {"ωB97M-V": -15.6, "PBE0-D3(BJ)": -13.7, "r²SCAN-D4": -12.4, "ωB97M(2)": -15.7, "CCSD(T)": -15.3}, "spread_across_methods_in_powers_of_ten": 3.3, "in_ωB97M-V": {"set_by": "the products' parting", "ΔH_kJ_per_mol": 453, "log10_of_the_prefactor_of_exp(−ΔH/RT)_per_s": 19.6}}}, "species": [{"species": "SiH3(hmds)", "name": "(bis(trimethylsilyl)amino)silane", "formula": "C6H21NSi3", "spin": "singlet", "starts_relaxed": {"by the learned potential": 32, "by DFT, until clearly higher": 2}, "in_PBE0-D3(BJ)": {"bonds_to_the_centre": [{"ligand": "H", "count": 3, "distances_Å": {"Si–H": 1.489}, "bond_order": 0.92, "relaxed_force_constant_N_per_m": 273, "ligand's_intrinsic_charge_e": -0.15}, {"ligand": "hmds", "count": 1, "distances_Å": {"Si–N": 1.73}, "bond_order": 0.88, "relaxed_force_constant_N_per_m": 393, "ligand's_intrinsic_charge_e": -0.34}], "angles_degrees": {"H–Si–H": [107, 108], "H–Si–N": [109, 112, 113]}, "centre's_charge_e": {"intrinsic": 0.78, "Bader": 2.83}, "dipole_moment_D": 0.98, "highest_filled_level_eV": -7.02, "orbital_gap_eV": 6.71, "zero_point_energy_kJ_per_mol": 668.9, "entropy_at_298_K_J_per_mol_K": 557, "strongest_harmonic_infrared_bands_[cm⁻¹,km/mol]": [[841, 165], [862, 156], [957, 613], [976, 602], [1273, 162]], "atoms_Å": "Si 0.000 0.000 0.000; H 0.992 -0.857 -0.706; H -0.350 1.116 -0.917; H -1.225 -0.816 0.215; C 2.004 2.994 0.278; Si 0.769 2.405 1.556; C 1.354 2.972 3.242; C -0.897 3.201 1.254; N 0.626 0.660 1.472; Si 1.295 -0.456 2.644; C 0.826 -2.204 2.154; C 0.610 -0.164 4.361; C 3.163 -0.333 2.664; H 2.098 4.083 0.296; H 1.707 2.703 -0.732; H 2.990 2.567 0.473; H 2.289 2.509 3.558; H 1.525 4.050 3.189; H 0.603 2.795 4.013; H -0.818 4.287 1.347; H -1.290 2.981 0.260; H -1.626 2.854 1.990; H 1.207 -2.491 1.173; H 1.257 -2.892 2.886; H -0.256 -2.354 2.158; H 1.014 0.730 4.835; H -0.478 -0.074 4.334; H 0.858 -1.017 4.998; H 3.569 -0.574 1.679; H 3.592 -1.032 3.386; H 3.506 0.669 2.929"}}, {"species": "SiH3", "name": "silyl radical", "formula": "H3Si", "spin": "doublet", "⟨S²⟩_in_ωB97M-V": 0.751, "starts_relaxed": {"by the learned potential": 16, "by DFT, until clearly higher": 3}, "in_PBE0-D3(BJ)": {"bonds_to_the_centre": [{"ligand": "H", "count": 3, "distances_Å": {"Si–H": 1.485}, "bond_order": 0.98, "relaxed_force_constant_N_per_m": 282, "ligand's_intrinsic_charge_e": -0.1}], "angles_degrees": {"H–Si–H": [111]}, "centre's_charge_e": {"intrinsic": 0.3, "Bader": 2.0}, "centre's_intrinsic_spin_population": 1.01, "dipole_moment_D": 0.01, "highest_filled_level_eV": -6.4, "orbital_gap_eV": 3.84, "zero_point_energy_kJ_per_mol": 55.4, "entropy_at_298_K_J_per_mol_K": 217, "strongest_harmonic_infrared_bands_[cm⁻¹,km/mol]": [[746, 54], [925, 114], [2195, 7], [2235, 209]], "atoms_Å": "Si 0.000 0.000 0.000; H 1.078 -0.775 -0.666; H 0.330 1.447 0.047; H -0.283 -0.531 1.358"}}, {"species": "hmds", "name": "bis(trimethylsilyl)aminyl radical", "formula": "C6H18NSi2", "smiles": "C[Si](C)(C)[N][Si](C)(C)C", "spin": "doublet", "⟨S²⟩_in_ωB97M-V": 0.754}], "run_times": ["search over shapes, conformers and spins, with the learned potential OrbMol-v2, 3 runs (4 to 31 atoms): 11 to 109 s each on 4 vCPUs (AMD EPYC, Intel Xeon).", "PBE0-D3(BJ) relaxations and vibrations, in the DFT code (31 atoms): 124 s on 16 vCPUs (AMD EPYC).", "single points in four functionals, with PBE0's charges and bond orders, in the DFT code (31 atoms): 142 s on 16 vCPUs (AMD EPYC).", "PBE0-D3(BJ) relaxations and vibrations, in the DFT code (4 atoms): 10 s on 4 vCPUs (AMD EPYC).", "single points in four functionals, with PBE0's charges and bond orders, in the DFT code (4 atoms): 11 s on 4 vCPUs (AMD EPYC).", "PBE0-D3(BJ) relaxations and vibrations, in the DFT code (27 atoms): 251 s on 8 vCPUs (AMD EPYC).", "single points in four functionals, with PBE0's charges and bond orders, in the DFT code (27 atoms): 218 s on 8 vCPUs (AMD EPYC).", "CCSD(T) in a triple-zeta basis, and MP2 in a quadruple-zeta one, in the DFT code, 2 runs (27 to 31 atoms): 41 to 80 s each on one H200.", "CCSD(T) in a triple-zeta basis, and MP2 in a quadruple-zeta one, in the DFT code (4 atoms): 4 s on 4 vCPUs (AMD EPYC).", "PBE0-D3(BJ) single points of the two unrelaxed fragments, in the DFT code (27 atoms): 15 s on 8 vCPUs (AMD EPYC)."]}